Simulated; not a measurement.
{"subject": "A step of wet etching: the Si–N bond of SiH–NH at a corner of the cage Si₄(NH)₆, whose other corners bear H, attacked in water by OH⁻, with 3 further water molecules", "context": "The cluster is a free molecule that stands for one site of silicon nitride, with no lattice to hold it. The etchant is met in TMAH, KOH and ammonia baths. Clusters and etchants are crossed systematically, so this needn't be a workable etch, and one step's rate isn't a film's etch rate.", "cluster_smiles": "N1[SiH]2N[SiH]3N[SiH]1N[SiH:1](N2)[NH:2]3", "etchant_smiles": "[OH-:3]", "numbered_atoms": "1 is the centre, 2 leaves it, and 3 or an atom like it attacks. Protons on N, O, S and halogens are free to move, so the names are of the starting forms.", "total_charge": -1, "method": {"search": "A learned potential (OrbMol-v2), with a correction for the solvent that we fitted to DFT, searched at random for the complexes, intermediates and saddles, with protons passing directly or by way of the other molecules. It kept only paths on which the named etchant breaks the named bond, though a water may bind the centre too, and which leave the cluster's other bonds whole. So an attack by another of the molecules, on another bond or on a capping group may be faster. Most of that search ran on a quicker network that we taught to copy the potential, which then refined the lowest. All structures are closed shells, so no path by way of radicals, or of the solid's own electrons and holes, was searched.", "structures_and_vibrations": "B3LYP-D4 in PySCF, in a C-PCM continuum of water with SMD's radii (but at least 2 Å for metals), then converged the lowest candidates, followed each saddle downhill to both its ends by relaxations in short steps, and gave the vibrations, by differences of its forces. Its basis is def2-SVP on H to F, and def2-TZVP on heavier atoms without the main groups' f functions, with diffuse functions on N, chalcogens and halogens. Every structure, vibration and energy here is from DFT or beyond. ", "energies": "Final energies are single points by PySCF, in the def2-TZVPD basis with density fitting, in SMD's continuum of water at 25 °C, with SMD18's radii for Br and I and at least 2 Å for each metal. Elements past Kr have def2's scalar-relativistic core potentials, and there is no other relativity, no spin–orbit coupling and no counterpoise correction. The second continuum is C-PCM, with 1.2 times the van der Waals radii (1.32 Å for H, and at least 2.4 Å for metals) and no surface tensions. The values in a vacuum are on the same structures. There most ions with two or more negative charges don't bind their last electrons, which only the basis holds in. CCSD(T) is a composite estimate of its basis limit in a vacuum, with ωB97M-V's solvation energy added: Hartree–Fock in quadruple zeta, MP2's correlation extrapolated from triple and quadruple zeta (both by PySCF), and Psi4's DLPNO-CCSD(T) less its local MP2 in triple zeta, with its normal cut-offs, but for a tight one on pairs and looser ones on triples. The bases are jun-cc-pV(n+d)Z for H, B to F and Al to Cl, cc-pwCVnZ for the d block, and aug-cc-pwCVnZ less its highest diffuse shell for the heavier p block, with core potentials from Cu on. The d block's outer cores and the heavier p block's d shells are correlated, and other cores are frozen. On 14 small reactions of ours, the local approximation was 0.014 eV (0.6% of their mean size) from canonical CCSD(T) on average, and at most 0.04 eV (3%), and bound every complex a little too weakly.", "charges_and_bond_orders": "Charges, Wiberg's bond orders (both in intrinsic atomic orbitals) and frontier levels are ωB97M-V's in SMD. Atoms are numbered by their lines in that point's own structure, and angles are in degrees.", "free_energies": "A free energy adds to each method's energy the zero-point and thermal terms of a rigid rotor and harmonic oscillator, with Grimme's free-rotor entropy for soft modes, at 1 mol/L. Each state is the lowest arrangement that was found for it, with no symmetry number or entropy of conformers, so values are for one bond. Changes of conformer and of hydrogen bonds, the moves of protons away from an intermediate's centre or within the reactants' and products' complexes, and a metal's uptake of water are all taken to be fast.", "barriers_and_rates": "The barrier is the largest rise in free energy along the path, from the separate reactants, their complex, or any intermediate that is reached before that rise's top. B3LYP-D4, with estimated thermal terms, judges which minima off the path are so reached. But where such a minimum seemed deep enough to raise the barrier, and its way in lay within about 30 kJ/mol of that top, ωB97M-V at 25 °C settles it for all methods. Every method's barrier is along the path that is lowest by ωB97M-V, which needn't be its own lowest. Rates are Eyring's, with no tunnelling or recrossing. The continuum is that of pure water at 25 °C at every temperature, which is a rough stand-in for a hot or concentrated bath, and its own entropy is counted in the energy. Bringing molecules together costs a gas's entropy here, so a barrier from the separate reactants probably grows too fast with temperature, by roughly 15 kJ/mol in 100 K, and these rates give no reliable activation energy."}, "known_errors": "These calculations missed their check against measurements, in every method. On 31 measured rates of molecules in water, ωB97M-V's barriers are 13 kJ/mol (17%) off on average, which is over a hundredfold in rate. It orders 49 of 53 clearly different pairs of molecules' rates rightly, but its differences are about as far off as the measured ones are large. Against 19 etch rates of Si, Ge and their compounds, each taken as one site's barrier, it's 27 kJ/mol (30%) off, and orders only 16 of 21 clear pairs rightly, so it doesn't predict selectivities. Its 22 activation energies are 30 kJ/mol (51%) too low on average. No molecule tested an oxidation, fluoride's attack on Si, or any bond of Si or Ge but Si–O, and nothing tested HfO₂, ZrO₂, a low-k film or any III–V compound but AlN. For Si–N bonds, ωB97M-V's barriers are 38 kJ/mol (40%) too low on average against six etch rates of silicon nitride, and they wrongly make it faster than silica in dilute HF. Water's own path also runs in such a bath, so a barrier above water's doesn't mean that this etchant slows the step. In our own tests, three new searches in place of the one, with an earlier and less thorough way of following them up, moved 102 barriers by 4 kJ/mol (6%) on average, 13 of them by over 10, and by at most 26. Converging and vibrating the structures again in a triple-zeta basis on every atom moved 21 smaller cases' barriers by 1.2 kJ/mol (1.4%) on average, and by at most 4. The forces leave out the grid's response. Adding it, on a finer grid, moved 34 structures' free energies by 0.3 kJ/mol on average (0.4% of a typical barrier), and by at most 3.", "separate_reactants": {"about": "The zero of every level is the cluster alone at 1 mol/L, and the etchant together with its waters at 1 mol/L, each in the continuum.", "cluster": {"centre": "Si8", "centre's_charge": 1.47, "centre's_neighbours": [{"atoms": "Si8–N10", "group": "NH(Si), which leaves", "length_ang": 1.748, "bond_order": 0.76, "charge": -1.2, "hydrogen_bonds_accepted": 0}, {"atoms": "Si8–N7", "group": "NH(Si)", "length_ang": 1.74, "bond_order": 0.8, "charge": -1.2, "hydrogen_bonds_accepted": 0, "angle_from_the_leaving_atom": 106}, {"atoms": "Si8–N9", "group": "NH(Si)", "length_ang": 1.754, "bond_order": 0.75, "charge": -1.2, "hydrogen_bonds_accepted": 0, "angle_from_the_leaving_atom": 108}, {"atoms": "Si8–H18", "group": "H", "length_ang": 1.475, "bond_order": 0.9, "charge": -0.16, "angle_from_the_leaving_atom": 112}], "highest_filled_eV": -9.244, "lowest_empty_eV": 0.757}, "etchant_with_its_waters": {"molecules": "OH⁻ + 3 H₂O", "highest_filled_eV": -9.85}}, "mechanism": "associative: the centre takes a new group, and the bond breaks afterwards", "lowest_path_found": [{"point": "the reactants' complex", "molecules": "Si₄H₁₀N₆ + OH⁻ + 3 H₂O", "free_energy_at_25_C_kJ_per_mol": {"ωB97M-V": 27.4, "PBE0-D3(BJ)": 21.3, "r²SCAN-D4": 21.7, "LC-ωPBE-D3(BJ)": 27.8, "ωB97M-V in C-PCM": 30.0}, "energy_without_thermal_terms_by_ωB97M-V_kJ_per_mol": -39.4, "centre": "Si8", "centre's_charge": 1.47, "centre's_neighbours": [{"atoms": "Si8–N10", "group": "NH(Si), which leaves", "length_ang": 1.754, "bond_order": 0.74, "charge": -1.18, "hydrogen_bonds_accepted": 1}, {"atoms": "Si8–N7", "group": "NH(Si)", "length_ang": 1.743, "bond_order": 0.78, "charge": -1.19, "hydrogen_bonds_accepted": 0, "angle_from_the_leaving_atom": 107}, {"atoms": "Si8–N9", "group": "NH(Si)", "length_ang": 1.731, "bond_order": 0.78, "charge": -1.2, "hydrogen_bonds_accepted": 0, "angle_from_the_leaving_atom": 106}, {"atoms": "Si8–H22", "group": "H", "length_ang": 1.474, "bond_order": 0.89, "charge": -0.16, "angle_from_the_leaving_atom": 112}]}, {"point": "saddle 1", "what": "Between the two ends of its descents, Si8–O11 forms.", "unstable_mode_per_cm": "136i", "that_mode_mostly_changes": ["Si8–O11"], "free_energy_at_25_C_kJ_per_mol": {"ωB97M-V": 45.1, "PBE0-D3(BJ)": 46.8, "r²SCAN-D4": 42.3, "LC-ωPBE-D3(BJ)": 49.1, "ωB97M-V in C-PCM": 44.9}, "energy_without_thermal_terms_by_ωB97M-V_kJ_per_mol": -31.0, "centre": "Si8", "centre's_charge": 1.43, "centre's_neighbours": [{"atoms": "Si8–N10", "group": "NH(Si), which leaves", "length_ang": 1.784, "bond_order": 0.7, "charge": -1.2, "hydrogen_bonds_accepted": 0}, {"atoms": "Si8–N7", "group": "NH(Si)", "length_ang": 1.774, "bond_order": 0.7, "charge": -1.16, "hydrogen_bonds_accepted": 1, "angle_from_the_leaving_atom": 100}, {"atoms": "Si8–N9", "group": "NH(Si)", "length_ang": 1.754, "bond_order": 0.77, "charge": -1.18, "hydrogen_bonds_accepted": 0, "angle_from_the_leaving_atom": 101}, {"atoms": "Si8–O11", "group": "OH", "length_ang": 2.458, "bond_order": 0.18, "charge": -0.94, "hydrogen_bonds_accepted": 2, "angle_from_the_leaving_atom": 175}, {"atoms": "Si8–H22", "group": "H", "length_ang": 1.469, "bond_order": 0.88, "charge": -0.17, "angle_from_the_leaving_atom": 101}]}, {"point": "intermediate 1", "what": "an adduct", "molecules": "Si₄H₁₁N₆O⁻ + 3 H₂O", "free_energy_at_25_C_kJ_per_mol": {"ωB97M-V": 18.0, "PBE0-D3(BJ)": 17.6, "r²SCAN-D4": 13.9, "LC-ωPBE-D3(BJ)": 20.0, "ωB97M-V in C-PCM": 18.1}, "energy_without_thermal_terms_by_ωB97M-V_kJ_per_mol": -63.4, "centre": "Si8", "centre's_charge": 1.45, "centre's_neighbours": [{"atoms": "Si8–N10", "group": "NH(Si), which leaves", "length_ang": 1.921, "bond_order": 0.54, "charge": -1.15, "hydrogen_bonds_accepted": 1}, {"atoms": "Si8–N7", "group": "NH(Si)", "length_ang": 1.788, "bond_order": 0.7, "charge": -1.18, "hydrogen_bonds_accepted": 0, "angle_from_the_leaving_atom": 93}, {"atoms": "Si8–N9", "group": "NH(Si)", "length_ang": 1.797, "bond_order": 0.68, "charge": -1.16, "hydrogen_bonds_accepted": 1, "angle_from_the_leaving_atom": 93}, {"atoms": "Si8–O11", "group": "OH", "length_ang": 1.832, "bond_order": 0.51, "charge": -0.94, "hydrogen_bonds_accepted": 1, "angle_from_the_leaving_atom": 174}, {"atoms": "Si8–H22", "group": "H", "length_ang": 1.499, "bond_order": 0.83, "charge": -0.23, "angle_from_the_leaving_atom": 87}]}, {"point": "saddle 2", "what": "Between the two ends of its descents, Si8–N10 breaks and H26 moves from O12 to N10.", "unstable_mode_per_cm": "1091i", "that_mode_mostly_changes": ["O12–H26", "N10–H26"], "free_energy_at_25_C_kJ_per_mol": {"ωB97M-V": 31.2, "PBE0-D3(BJ)": 25.6, "r²SCAN-D4": 19.0, "LC-ωPBE-D3(BJ)": 28.8, "ωB97M-V in C-PCM": 35.1}, "energy_without_thermal_terms_by_ωB97M-V_kJ_per_mol": -40.7, "centre": "Si8", "centre's_charge": 1.46, "centre's_neighbours": [{"atoms": "Si8–N10", "group": "NH₂(Si), which leaves", "length_ang": 2.022, "bond_order": 0.45, "charge": -1.07, "hydrogen_bonds_accepted": 0}, {"atoms": "Si8–N7", "group": "NH(Si)", "length_ang": 1.778, "bond_order": 0.72, "charge": -1.19, "hydrogen_bonds_accepted": 0, "angle_from_the_leaving_atom": 91}, {"atoms": "Si8–N9", "group": "NH(Si)", "length_ang": 1.784, "bond_order": 0.69, "charge": -1.17, "hydrogen_bonds_accepted": 1, "angle_from_the_leaving_atom": 91}, {"atoms": "Si8–O11", "group": "OH", "length_ang": 1.8, "bond_order": 0.54, "charge": -0.93, "hydrogen_bonds_accepted": 1, "angle_from_the_leaving_atom": 174}, {"atoms": "Si8–H22", "group": "H", "length_ang": 1.491, "bond_order": 0.84, "charge": -0.22, "angle_from_the_leaving_atom": 84}], "other_changing_bonds": [{"atoms": "N10–H26", "length_ang": 1.285, "bond_order": 0.45}, {"atoms": "O12–H26", "length_ang": 1.24, "bond_order": 0.41}]}, {"point": "the products' complex", "molecules": "Si₄H₁₁N₆O⁻ + 3 H₂O", "free_energy_at_25_C_kJ_per_mol": {"ωB97M-V": -95.1, "PBE0-D3(BJ)": -94.1, "r²SCAN-D4": -106.5, "LC-ωPBE-D3(BJ)": -88.9, "ωB97M-V in C-PCM": -92.1}, "energy_without_thermal_terms_by_ωB97M-V_kJ_per_mol": -167.7, "centre": "Si8", "centre's_charge": 1.51, "centre's_neighbours": [{"atoms": "Si8–N10", "group": "NH₂(Si), which leaves", "length_ang": 4.542, "bond_order": 0, "charge": -1.04, "hydrogen_bonds_accepted": 1}, {"atoms": "Si8–N7", "group": "NH(Si)", "length_ang": 1.753, "bond_order": 0.72, "charge": -1.2, "hydrogen_bonds_accepted": 0}, {"atoms": "Si8–N9", "group": "NH(Si)", "length_ang": 1.764, "bond_order": 0.71, "charge": -1.19, "hydrogen_bonds_accepted": 1}, {"atoms": "Si8–O11", "group": "O", "length_ang": 1.599, "bond_order": 0.96, "charge": -1.09, "hydrogen_bonds_accepted": 2}, {"atoms": "Si8–H22", "group": "H", "length_ang": 1.493, "bond_order": 0.82, "charge": -0.24}]}], "barrier": {"at_25_C_kJ_per_mol": {"ωB97M-V": 45.1, "PBE0-D3(BJ)": 46.8, "r²SCAN-D4": 42.3, "LC-ωPBE-D3(BJ)": 49.1, "ωB97M-V in C-PCM": 44.9}, "range_over_the_methods_kJ_per_mol": 6.8, "that_range_as_percent_of_ωB97M-V's_barrier": 15, "by_ωB97M-V_it_runs": "from the separate reactants to saddle 1", "its_parts_by_ωB97M-V_kJ_per_mol": {"energy_in_a_vacuum": -89.3, "the_continuum": 58.4, "zero_point_energy": 16.8, "thermal_enthalpy": -4.1, "minus_T_times_entropy": 63.3}, "the_same_rise_by_the_structures'_B3LYP-D4_kJ_per_mol": 45.6}, "rates": [{"celsius": 25, "barrier_by_ωB97M-V_kJ_per_mol": 45.1, "log10_of_the_rate_per_second_with_1_mol_per_L_of_etchant": {"ωB97M-V": 4.9, "PBE0-D3(BJ)": 4.6, "r²SCAN-D4": 5.4, "LC-ωPBE-D3(BJ)": 4.2, "ωB97M-V in C-PCM": 4.9}, "log10_of_the_dilute_rate_constant_from_the_separate_reactants_by_ωB97M-V_L_per_mol_s": 4.9}, {"celsius": 80, "barrier_by_ωB97M-V_kJ_per_mol": 56.6, "log10_of_the_rate_per_second_with_1_mol_per_L_of_etchant": {"ωB97M-V": 4.5, "PBE0-D3(BJ)": 4.2, "r²SCAN-D4": 4.9, "LC-ωPBE-D3(BJ)": 3.9, "ωB97M-V in C-PCM": 4.5}}], "net_reaction": {"about": "That bond's reaction with the neutral reagent, between separate molecules in the continuum with no explicit water, each at 1 mol/L but for water, which is pure. Against eight measured equilibria, ωB97M-V's net reactions are 28 kJ/mol (109%) too favourable for the four in which HF replaces a borate's OH, and 6 (47%) off on average for the rest.", "smiles": "N1[SiH]2N[SiH]3N[SiH]1N[SiH](N2)N3 + O >> N[SiH]1N[SiH]2N[SiH](O)N[SiH](N1)N2", "free_energy_at_25_C_kJ_per_mol": {"ωB97M-V": -86.0, "PBE0-D3(BJ)": -89.3, "r²SCAN-D4": -96.9, "LC-ωPBE-D3(BJ)": -84.5, "CCSD(T)": -86.5, "ωB97M-V in C-PCM": -88.5}, "energy_without_thermal_terms_by_ωB97M-V_kJ_per_mol": -117.1}, "other_saddles_or_held_points": {"about": "These are the structures' own B3LYP-D4 energies, with no thermal terms, above the reactants' complex. None is on the paths above.", "list": [{"between": ["the products' complex", "an adduct"], "is_a_saddle": true, "energy_kJ_per_mol": 6.5, "changing_bonds_ang": ["Si–N 2.39"]}, {"between": ["intermediate 1", "an adduct"], "is_a_saddle": true, "energy_kJ_per_mol": 15.9, "changing_bonds_ang": ["N–H 1.26", "O–H 1.27"]}]}, "starts_in_the_search": 10005, "series": ["SiR with three bridges to the cage Si₄(NH)₆, in which what changes is the group R on the centre", "SiH–NH at a corner of the cage Si₄(NH)₆, whose other corners bear H with each etchant"], "structures_ang": {"the separate cluster": ["N -1.149 0.694 -1.468", "Si -0.894 1.540 0.036", "N 0.832 1.786 0.140", "Si 1.798 0.337 0.097", "N 1.377 -0.472 -1.389", "Si -0.312 -0.833 -1.589", "N -0.745 -1.819 -0.207", "Si -0.462 -1.066 1.336", "N -1.338 0.453 1.327", "N 1.249 -0.708 1.377", "H -2.123 0.651 -1.780", "H -1.643 2.809 0.095", "H 1.180 2.532 -0.469", "H 3.242 0.625 0.190", "H 1.977 -1.271 -1.610", "H -0.625 -1.531 -2.850", "H -1.667 -2.259 -0.274", "H -0.871 -1.897 2.484", "H -1.422 0.899 2.244", "H 1.595 -0.468 2.310"], "the reactants' complex": ["N 1.475 -0.546 -2.644", "Si 1.616 -0.083 -0.966", "N 0.691 1.405 -0.744", "Si -0.978 1.292 -1.239", "N -0.979 0.789 -2.913", "Si -0.163 -0.724 -3.215", "N -0.897 -1.919 -2.176", "Si -0.868 -1.549 -0.472", "N 0.788 -1.286 -0.045", "N -1.670 -0.001 -0.277", "O 1.498 -1.540 2.861", "O 1.177 2.463 1.927", "O 0.375 0.628 3.654", "O -2.031 0.561 2.561", "H 2.090 -0.015 -3.267", "H 3.019 0.123 -0.567", "H 1.146 2.215 -1.180", "H -1.726 2.551 -1.065", "H -1.875 0.900 -3.395", "H -0.222 -1.110 -4.637", "H -0.619 -2.880 -2.392", "H -1.504 -2.601 0.342", "H 1.015 -1.310 0.961", "H -2.684 -0.060 -0.417", "H 0.959 -2.278 3.180", "H 0.888 1.783 2.612", "H 0.956 2.059 1.058", "H 1.047 -0.695 3.236", "H 0.444 0.838 4.596", "H -1.131 0.593 3.012", "H -1.835 0.398 1.612"], "saddle 1": ["N -1.538 -0.838 -1.567", "Si -2.305 -1.013 0.003", "N -1.847 -2.571 0.632", "Si -0.121 -2.802 0.773", "N 0.550 -2.634 -0.829", "Si 0.207 -1.092 -1.558", "N 0.858 0.127 -0.505", "Si 0.147 0.197 1.119", "N -1.604 0.193 1.036", "N 0.473 -1.464 1.684", "O -0.107 2.532 0.396", "O 3.585 0.792 -0.036", "O -1.600 2.152 -1.775", "O 2.370 3.264 0.478", "H -2.025 -1.328 -2.324", "H -3.770 -0.867 -0.104", "H -2.375 -2.853 1.462", "H 0.203 -4.116 1.366", "H 0.400 -3.430 -1.455", "H 0.729 -1.009 -2.936", "H 0.795 1.044 -0.952", "H 0.835 0.992 2.146", "H -1.953 1.131 0.838", "H 1.447 -1.563 1.979", "H -0.566 3.012 1.100", "H 2.724 0.352 -0.237", "H 3.289 1.707 0.176", "H -1.652 1.173 -1.806", "H -1.057 2.339 -0.948", "H 1.377 2.987 0.467", "H 2.531 3.585 1.377"], "intermediate 1": ["N -0.421 1.621 -1.707", "Si 0.484 1.732 -0.207", "N 2.027 0.974 -0.466", "Si 1.877 -0.687 -0.983", "N 1.035 -0.689 -2.510", "Si -0.566 -0.017 -2.365", "N -1.439 -0.939 -1.203", "Si -0.954 -0.835 0.515", "N -0.378 0.803 0.979", "N 0.826 -1.456 0.146", "O -2.628 -0.312 1.044", "O -3.170 1.871 -0.593", "O 1.271 0.649 3.269", "O 2.183 -1.872 2.472", "H -0.137 2.317 -2.404", "H 0.626 3.140 0.217", "H 2.706 1.130 0.283", "H 3.214 -1.313 -1.105", "H 1.567 -0.334 -3.307", "H -1.241 0.055 -3.679", "H -2.445 -0.799 -1.311", "H -1.104 -2.028 1.409", "H -1.158 1.335 1.370", "H 1.659 -1.716 1.613", "H 0.702 -2.443 -0.103", "H -2.294 1.899 -1.041", "H -3.091 1.088 0.006", "H 1.668 -0.241 3.140", "H 0.686 0.733 2.470", "H -3.232 -1.063 1.133", "H 1.726 -2.600 2.917"], "saddle 2": ["N -2.134 1.003 -0.173", "Si -1.053 0.421 -1.423", "N -1.200 -1.309 -1.426", "Si -0.869 -2.025 0.118", "N -2.035 -1.388 1.238", "Si -1.890 0.335 1.437", "N -0.283 0.746 1.912", "Si 1.053 0.574 0.752", "N 0.561 0.837 -0.943", "N 0.706 -1.412 0.590", "O 1.549 2.300 0.856", "O 2.579 -2.475 -0.727", "O 2.320 -0.637 -2.660", "O -0.838 3.662 0.309", "H -3.117 0.994 -0.464", "H -1.387 1.009 -2.735", "H -0.758 -1.784 -2.217", "H -0.914 -3.502 0.069", "H -2.139 -1.927 2.101", "H -2.891 0.864 2.385", "H -0.246 1.657 2.373", "H 2.405 0.146 1.211", "H 0.800 1.791 -1.219", "H 0.919 -1.736 1.540", "H 2.096 2.492 1.630", "H 1.646 -1.949 -0.100", "H 2.280 -3.371 -0.941", "H 2.478 -1.395 -2.031", "H 1.705 -0.073 -2.130", "H -1.383 2.868 0.120", "H 0.042 3.283 0.547"]}, "run_times": ["search by a learned potential (OrbMol-v2) plus a model of solvation (31 atoms): 1,057 s on 32 vCPUs (AMD EPYC).", "convergence of saddles, with the descents to their ends, by B3LYP-D4 in C-PCM water, in PySCF, 4 runs (31 atoms): 628 to 1,661 s each on 16 vCPUs (AMD EPYC).", "relaxation of the lowest candidates by B3LYP-D4 in C-PCM water, in PySCF, 3 runs (31 atoms): 526 to 612 s each on 16 vCPUs (AMD EPYC, Intel Xeon).", "vibrations by B3LYP-D4 in C-PCM water, in PySCF, 5 runs (31 atoms): 803 to 1,941 s each on 32 vCPUs (AMD EPYC, Intel Xeon).", "search by a learned potential (OrbMol-v2) plus a model of solvation, 3 runs (11 to 23 atoms): 216 to 298 s each on 16 vCPUs (AMD EPYC, Intel Xeon).", "relaxation of the lowest candidates by B3LYP-D4 in C-PCM water, in PySCF, 2 runs (20 to 23 atoms): 157 to 328 s each on 8 vCPUs (AMD EPYC).", "vibrations by B3LYP-D4 in C-PCM water, in PySCF, 2 runs (20 to 23 atoms): 500 to 689 s each on 16 vCPUs (AMD EPYC).", "relaxation of the lowest candidates by B3LYP-D4 in C-PCM water, in PySCF, 2 runs (3 to 11 atoms): 17 to 108 s each on 4 vCPUs (AMD EPYC).", "vibrations by B3LYP-D4 in C-PCM water, in PySCF, 2 runs (3 to 11 atoms): 7 to 101 s each on 4 vCPUs (AMD EPYC).", "search by a learned potential (OrbMol-v2) plus a model of solvation (3 atoms): 10 s on 4 vCPUs (AMD EPYC).", "def2-TZVPD single points in PySCF, in four functionals in SMD water, and in ωB97M-V also in C-PCM and a vacuum, 5 runs (31 atoms): 704 to 918 s each on 8 vCPUs (AMD EPYC).", "def2-TZVPD single points in PySCF, in four functionals in SMD water, and in ωB97M-V also in C-PCM and a vacuum, 4 runs (3 to 23 atoms): 18 to 755 s each on 4 vCPUs (AMD EPYC, Intel Xeon)."]}